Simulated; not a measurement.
{"material": "amorphous B₀.₆Ta₀.₄O₁.₉ on monolayer MoSe₂", "family": "amorphous insulators on monolayer channels", "design": {"channel": "MoSe2", "host": "B", "guest": "Ta", "share": 0.4, "nitrogen": 0}, "what": "one periodic stack of amorphous B₀.₆Ta₀.₄O₁.₉ and monolayer MoSe₂, with two interfaces", "formula": "Mo12Ta18B28H8O91Se24", "method": "A stack is periodic, with one perfect trigonal prismatic sheet of 12 formula units between the two faces of a film of the insulator. The film was melted and quenched alone by the learned potential PET-MAD, with every mass set to 25 u, and four hydrogens on each face, which extra anions balance (two H₂O in an oxide). Restraints kept it within 21 Å, the anions apart, and each hydrogen on an anion near its face. That potential, with D3's dispersion, laid the sheet on the film and set the stack's height. Then r²SCAN+rVV10 relaxed its atoms for up to about eight steps at Γ, and r²SCAN at one other k-point lined up the sheet and the film's middle by the potentials at their atoms. The insulator's edges are medians over 6 cells of the glass alone, which PET-MAD quenched and r²SCAN relaxed. They are from PBE0 with 1/ε∞ of exact exchange, in one snapshot of PET-MAD's zero-point and 300 K vibrations. The sheet is cut from the 2H crystal, as r²SCAN+rVV10 relaxes that. Its edges are the free sheet's in HSE06, each moved as spin–orbit coupling moves r²SCAN's. The code is our DFT code, but for the crystal, the spin–orbit shifts and the glass's ε∞, which are VASP's.", "check_against_measurements": {"summary": "This method failed its check, against 20 barriers for holes by photoemission on MoS₂ and WS₂ of one or more layers. A change of insulator was 1.31 eV off (root mean square), where 0.5 was allowed and predicting no change gives 1.28. The values were 1.0 eV off, and the worst, one each of TiO₂ and ZnO, 2.5 eV. Three changes of channel on silica were 0.95 eV off, against 0.57. Six conduction edges by internal photoemission were from 0.4 eV too low to 1.4 eV too high. These figures are from before hydrogen was tethered to the anions in the melt. The channel's gap, which the barrier for electrons subtracts, is unchecked, as are the density, the permittivity and the bonds.", "properties": {}}, "caveats": ["The barriers rest on the dipoles of the film's faces, which the potential and the assumed amount of hydrogen set, and the standard errors leave that out. The potential feels no long-range field, and nothing keeps a film unpolarised. So a stack's barriers are for the film's middle, between faces whose own can differ by 2 eV. An insulator that is grown on a sheet may meet it quite differently, and its screening of the sheet's gap isn't included.", "A stack has a gap if r²SCAN gives it over 0.3 eV at its one k-point. The others are averaged in, and the mean is unsound if they are the majority.", "By our own rule, a cell is partly crystallised if its cations' strongest Bragg peak is over half a perfect crystal's. Glassy ones have 0.15 to 0.4 of it, and some lie between.", "The hybrid's gaps of these glasses can miss those of real films by about 2 eV either way. Silica's is 9.9 eV against a measured 8.9 (Afanas'ev and Stesmans, 2000).", "The quick quench leaves defects in some films, such as molecules of water, or silicon with under four anions."], "this_stack": {"electron_barrier_ev": 1.474, "hole_barrier_ev": 3.497, "r2scan_gap_at_one_k_point_ev": 2.004}, "mean_of_all_stacks": {"electron_barrier_ev": 1.151, "hole_barrier_ev": 3.82, "percent_with_a_gap": 100.0}, "partly_crystallised": false, "strongest_bragg_peak_of_the_cations": 0.14, "closest_pair_across_without_hydrogen": {"atoms": "Se–O", "angstrom": 3.2}, "hydrogens_on_no_anion": 0, "quench_ps": 15.0, "structure_from_learned_potential": {"lattice_angstrom": [[11.46, 0.0, 0.0], [-5.73, 9.924, 0.0], [0.0, 0.0, 26.168]], "sites_fractional": [["Mo", 0.1572, 0.6639, 0.0529], ["Se", 0.8245, 0.332, 0.9915], ["Se", 0.8228, 0.3302, 0.1168], ["Mo", 0.3243, 0.998, 0.0519], ["Se", 0.9905, 0.6638, 0.9899], ["Se", 0.9914, 0.6652, 0.1165], ["Mo", 0.1565, 0.1633, 0.0526], ["Se", 0.8233, 0.8309, 0.99], ["Se", 0.8245, 0.8312, 0.1165], ["Mo", 0.3238, 0.4966, 0.0537], ["Se", 0.9901, 0.1647, 0.99], ["Se", 0.9908, 0.1631, 0.1167], ["Mo", 0.4911, 0.8309, 0.0526], ["Se", 0.1573, 0.4965, 0.9909], ["Se", 0.1578, 0.4982, 0.117], ["Mo", 0.4904, 0.3299, 0.0531], ["Se", 0.1563, 0.9972, 0.989], ["Se", 0.1579, 0.9974, 0.1156], ["Mo", 0.6574, 0.6642, 0.0535], ["Se", 0.3239, 0.331, 0.9897], ["Se", 0.3225, 0.3281, 0.1158], ["Mo", 0.824, 0.9976, 0.0533], ["Se", 0.4901, 0.6625, 0.9901], ["Se", 0.4906, 0.6649, 0.1166], ["Mo", 0.6564, 0.1631, 0.0532], ["Se", 0.3238, 0.8298, 0.9892], ["Se", 0.3241, 0.8319, 0.1145], ["Mo", 0.824, 0.4985, 0.0538], ["Se", 0.492, 0.165, 0.9891], ["Se", 0.4895, 0.1625, 0.1159], ["Mo", 0.9905, 0.8309, 0.0529], ["Se", 0.6577, 0.4982, 0.9902], ["Se", 0.6562, 0.4969, 0.1168], ["Mo", 0.991, 0.3303, 0.0541], ["Se", 0.6582, 0.9977, 0.9896], ["Se", 0.6565, 0.9971, 0.1163], ["O", 0.0446, 0.3612, 0.4279], ["O", 0.7541, 0.2325, 0.4888], ["O", 0.5109, 0.3025, 0.2351], ["O", 0.9349, 0.4588, 0.6226], ["O", 0.5584, 0.47, 0.4124], ["O", 0.4628, 0.2805, 0.6519], ["O", 0.3997, 0.186, 0.74], ["Ta", 0.6523, 0.8385, 0.5356], ["O", 0.4464, 0.4633, 0.2209], ["B", 0.3668, 0.6016, 0.4265], ["O", 0.4207, 0.7301, 0.6523], ["O", 0.1987, 0.5459, 0.664], ["O", 0.896, 0.1528, 0.4749], ["O", 0.1337, 0.3883, 0.8791], ["B", 0.5459, 0.5172, 0.5457], ["O", 0.5031, 0.2213, 0.3566], ["O", 0.2758, 0.8062, 0.5289], ["Ta", 0.9424, 0.3655, 0.4837], ["O", 0.6737, 0.3241, 0.7729], ["Ta", 0.5488, 0.7985, 0.3353], ["O", 0.017, 0.021, 0.4351], ["Ta", 0.0078, 0.9329, 0.4993], ["B", 0.5716, 0.2469, 0.2635], ["O", 0.6213, 0.7712, 0.6882], ["B", 0.1232, 0.725, 0.348], ["O", 0.0398, 0.0383, 0.3049], ["B", 0.4863, 0.6984, 0.6889], ["B", 0.0019, 0.188, 0.6905], ["O", 0.0326, 0.1802, 0.7393], ["O", 0.8219, 0.8694, 0.5073], ["O", 0.0301, 0.916, 0.5791], ["B", 0.3328, 0.7385, 0.5476], ["O", 0.2239, 0.6464, 0.8816], ["Ta", 0.379, 0.9505, 0.2845], ["B", 0.5124, 0.5787, 0.7561], ["O", 0.9798, 0.0907, 0.6526], ["O", 0.964, 0.5067, 0.7256], ["O", 0.5186, 0.4447, 0.5012], ["O", 0.6142, 0.8884, 0.7966], ["O", 0.2749, 0.0359, 0.2817], ["O", 0.4819, 0.6808, 0.2777], ["O", 0.0275, 0.3816, 0.5448], ["O", 0.4967, 0.9281, 0.3337], ["B", 0.9039, 0.7531, 0.8446], ["O", 0.3204, 0.8508, 0.4301], ["B", 0.4294, 0.3535, 0.2474], ["Ta", 0.0153, 0.179, 0.4127], ["O", 0.2299, 0.7969, 0.3164], ["O", 0.7055, 0.8366, 0.3742], ["Ta", 0.9005, 0.5665, 0.6666], ["O", 0.2749, 0.9032, 0.7175], ["B", 0.9003, 0.6232, 0.468], ["O", 0.9909, 0.7279, 0.8173], ["B", 0.2443, 0.7167, 0.4224], ["O", 0.7785, 0.584, 0.4453], ["B", 0.9411, 0.8087, 0.6093], ["Ta", 0.1139, 0.8139, 0.7597], ["O", 0.1361, 0.6632, 0.3904], ["O", 0.7189, 0.0566, 0.6813], ["O", 0.3716, 0.8518, 0.2261], ["O", 0.1737, 0.2427, 0.3734], ["O", 0.5341, 0.4726, 0.7472], ["Ta", 0.0737, 0.4105, 0.619], ["O", 0.8969, 0.8668, 0.8354], ["O", 0.7106, 0.9205, 0.5963], ["Ta", 0.3544, 0.0653, 0.6809], ["O", 0.0839, 0.4436, 0.7858], ["O", 0.5724, 0.6594, 0.7968], ["O", 0.587, 0.7657, 0.8735], ["O", 0.9928, 0.7348, 0.7076], ["O", 0.3982, 0.5182, 0.4517], ["B", 0.2968, 0.6432, 0.6346], ["O", 0.8349, 0.0733, 0.8129], ["B", 0.9473, 0.7378, 0.2974], ["O", 0.0747, 0.1633, 0.8352], ["O", 0.8886, 0.1024, 0.3624], ["O", 0.9826, 0.2912, 0.6733], ["B", 0.6447, 0.1097, 0.6615], ["O", 0.2829, 0.0839, 0.3816], ["B", 0.7625, 0.115, 0.4857], ["B", 0.6336, 0.3209, 0.3472], ["O", 0.2022, 0.0647, 0.6557], ["O", 0.6523, 0.1102, 0.7933], ["O", 0.7196, 0.4696, 0.6781], ["Ta", 0.2207, 0.1416, 0.3242], ["O", 0.6331, 0.1139, 0.6086], ["B", 0.9748, 0.4243, 0.7582], ["O", 0.8647, 0.2978, 0.774], ["O", 0.3968, 0.0048, 0.6195], ["O", 0.9776, 0.7535, 0.4824], ["O", 0.6727, 0.3299, 0.2975], ["B", 0.4939, 0.4807, 0.4546], ["Ta", 0.7809, 0.9257, 0.6681], ["O", 0.9379, 0.6882, 0.6098], ["Ta", 0.3501, 0.9708, 0.4876], ["O", 0.4875, 0.0652, 0.537], ["B", 0.5073, 0.0627, 0.5878], ["O", 0.3278, 0.2288, 0.5785], ["O", 0.7107, 0.9152, 0.2828], ["O", 0.6065, 0.6531, 0.5451], ["O", 0.2731, 0.6266, 0.4469], ["O", 0.8239, 0.6663, 0.8818], ["O", 0.8513, 0.9265, 0.7342], ["B", 0.5931, 0.7738, 0.8215], ["B", 0.6863, 0.4864, 0.4145], ["O", 0.2253, 0.7504, 0.7969], ["O", 0.1639, 0.3094, 0.6096], ["O", 0.1123, 0.9726, 0.772], ["O", 0.43, 0.6679, 0.3815], ["O", 0.9998, 0.7114, 0.3395], ["O", 0.9364, 0.5257, 0.4776], ["O", 0.5201, 0.4514, 0.5916], ["O", 0.9857, 0.7242, 0.2495], ["Ta", 0.1411, 0.1348, 0.5982], ["B", 0.2216, 0.6936, 0.8395], ["Ta", 0.0052, 0.2829, 0.8303], ["O", 0.5742, 0.1537, 0.6915], ["Ta", 0.9739, 0.0164, 0.7884], ["O", 0.427, 0.5962, 0.7235], ["B", 0.4172, 0.1428, 0.3954], ["B", 0.4378, 0.3208, 0.6058], ["O", 0.8516, 0.822, 0.6385], ["O", 0.6661, 0.9869, 0.4926], ["O", 0.4582, 0.1184, 0.4395], ["O", 0.5326, 0.1147, 0.2588], ["B", 0.7022, 0.0242, 0.8009], ["O", 0.3288, 0.2962, 0.2836], ["O", 0.7183, 0.4124, 0.3823], ["O", 0.866, 0.2668, 0.8758], ["O", 0.2575, 0.6356, 0.5844], ["Ta", 0.8452, 0.933, 0.3242], ["O", 0.4603, 0.7699, 0.5367], ["Ta", 0.5634, 0.3365, 0.7212], ["O", 0.2066, 0.9945, 0.4948], ["O", 0.8539, 0.7774, 0.3048], ["O", 0.075, 0.1142, 0.5318], ["B", 0.726, 0.242, 0.78], ["H", 0.5371, 0.7064, 0.2474], ["H", 0.3103, 0.7561, 0.2255], ["H", 0.942, 0.7474, 0.2234], ["H", 0.391, 0.4962, 0.2354], ["H", 0.6002, 0.847, 0.8894], ["H", 0.1719, 0.4873, 0.8824], ["H", 0.8349, 0.5885, 0.8835], ["H", 0.8923, 0.3121, 0.9083]]}, "structure_after_r2scan": {"lattice_angstrom": [[11.46, 0.0, 0.0], [-5.73, 9.924, 0.0], [0.0, 0.0, 26.168]], "sites_fractional": [["Mo", 0.0735, 0.5996, 0.0465], ["Se", 0.7398, 0.2658, 0.9827], ["Se", 0.7399, 0.2661, 0.1098], ["Mo", 0.2409, 0.9338, 0.0467], ["Se", 0.9082, 0.6, 0.9827], ["Se", 0.9066, 0.599, 0.1098], ["Mo", 0.0743, 0.1001, 0.0463], ["Se", 0.7421, 0.7661, 0.9824], ["Se", 0.7405, 0.7658, 0.1098], ["Mo", 0.2413, 0.4328, 0.0461], ["Se", 0.908, 0.0995, 0.9824], ["Se", 0.9071, 0.0992, 0.1098], ["Mo", 0.4072, 0.7658, 0.0458], ["Se", 0.0741, 0.4333, 0.9834], ["Se", 0.0739, 0.4321, 0.1096], ["Mo", 0.4076, 0.2665, 0.0461], ["Se", 0.0744, 0.9334, 0.9828], ["Se", 0.0737, 0.9332, 0.1101], ["Mo", 0.5744, 0.5998, 0.0458], ["Se", 0.2408, 0.2661, 0.9824], ["Se", 0.2415, 0.2667, 0.1098], ["Mo", 0.7415, 0.9326, 0.046], ["Se", 0.4072, 0.599, 0.9822], ["Se", 0.4079, 0.6002, 0.1093], ["Mo", 0.5736, 0.0996, 0.0462], ["Se", 0.2401, 0.7673, 0.9831], ["Se", 0.2404, 0.7657, 0.1094], ["Mo", 0.7407, 0.4329, 0.0459], ["Se", 0.4068, 0.0994, 0.9827], ["Se", 0.408, 0.1007, 0.1101], ["Mo", 0.9076, 0.7662, 0.0463], ["Se", 0.574, 0.433, 0.9821], ["Se", 0.5748, 0.4335, 0.109], ["Mo", 0.9065, 0.2653, 0.0463], ["Se", 0.5743, 0.9331, 0.9827], ["Se", 0.5747, 0.9327, 0.1093], ["O", 0.0833, 0.3843, 0.4352], ["O", 0.7848, 0.2561, 0.498], ["O", 0.5356, 0.332, 0.2361], ["O", 0.9344, 0.4468, 0.626], ["O", 0.5878, 0.5143, 0.4207], ["O", 0.4778, 0.2836, 0.6557], ["O", 0.4123, 0.1862, 0.7433], ["Ta", 0.6804, 0.8589, 0.541], ["O", 0.4663, 0.4872, 0.217], ["B", 0.4093, 0.6548, 0.4291], ["O", 0.4302, 0.7475, 0.6586], ["O", 0.2076, 0.5623, 0.6618], ["O", 0.9187, 0.1741, 0.4753], ["O", 0.1805, 0.3845, 0.8651], ["B", 0.5618, 0.5369, 0.5545], ["O", 0.5129, 0.2754, 0.36], ["O", 0.3213, 0.8525, 0.5269], ["Ta", 0.9746, 0.3842, 0.4896], ["O", 0.6862, 0.3284, 0.7779], ["Ta", 0.5869, 0.8238, 0.331], ["O", 0.0474, 0.0457, 0.4408], ["Ta", 0.0314, 0.9488, 0.5037], ["B", 0.5966, 0.28, 0.2661], ["O", 0.632, 0.7738, 0.6868], ["B", 0.1592, 0.7706, 0.3467], ["O", 0.0797, 0.0737, 0.3049], ["B", 0.4965, 0.7057, 0.6909], ["B", 0.0158, 0.1936, 0.7012], ["O", 0.0401, 0.182, 0.751], ["O", 0.8432, 0.8809, 0.5081], ["O", 0.0479, 0.9186, 0.5827], ["B", 0.3666, 0.7824, 0.5528], ["O", 0.2523, 0.6343, 0.8771], ["Ta", 0.411, 0.9774, 0.2792], ["B", 0.5198, 0.5811, 0.7578], ["O", 0.9986, 0.0987, 0.6633], ["O", 0.9683, 0.5083, 0.7273], ["O", 0.5317, 0.4717, 0.5083], ["O", 0.6189, 0.8901, 0.7999], ["O", 0.313, 0.0683, 0.2848], ["O", 0.5133, 0.6999, 0.2779], ["O", 0.0589, 0.3972, 0.5512], ["O", 0.5299, 0.9488, 0.3258], ["B", 0.888, 0.7169, 0.8391], ["O", 0.3628, 0.9045, 0.4303], ["B", 0.4511, 0.3803, 0.2455], ["Ta", 0.0487, 0.202, 0.4156], ["O", 0.265, 0.8276, 0.3138], ["O", 0.7466, 0.8571, 0.3689], ["Ta", 0.9066, 0.565, 0.6667], ["O", 0.2865, 0.9032, 0.7192], ["B", 0.9305, 0.6412, 0.4746], ["O", 0.9827, 0.7047, 0.8113], ["B", 0.2829, 0.7705, 0.4225], ["O", 0.8036, 0.6009, 0.4565], ["B", 0.9543, 0.8103, 0.6115], ["Ta", 0.1198, 0.8054, 0.7599], ["O", 0.17, 0.7206, 0.3926], ["O", 0.7343, 0.0597, 0.6859], ["O", 0.3945, 0.8949, 0.2166], ["O", 0.2077, 0.2693, 0.377], ["O", 0.5392, 0.4726, 0.7499], ["Ta", 0.0817, 0.4095, 0.6262], ["O", 0.8942, 0.8406, 0.8404], ["O", 0.7541, 0.9482, 0.599], ["Ta", 0.3707, 0.0666, 0.6845], ["O", 0.0982, 0.4438, 0.7809], ["O", 0.5797, 0.6626, 0.7979], ["O", 0.5834, 0.7598, 0.8756], ["O", 0.0114, 0.7382, 0.7033], ["O", 0.4408, 0.5791, 0.4603], ["B", 0.3091, 0.6708, 0.6364], ["O", 0.8411, 0.0668, 0.8185], ["B", 0.9893, 0.7774, 0.2901], ["O", 0.0762, 0.1412, 0.8422], ["O", 0.926, 0.1271, 0.3638], ["O", 0.0002, 0.2988, 0.6841], ["B", 0.6626, 0.1159, 0.6663], ["O", 0.3058, 0.1063, 0.3852], ["B", 0.7884, 0.1369, 0.491], ["B", 0.6487, 0.3641, 0.3505], ["O", 0.2167, 0.0653, 0.6602], ["O", 0.6649, 0.1154, 0.8004], ["O", 0.7274, 0.4732, 0.6819], ["Ta", 0.2578, 0.1746, 0.3255], ["O", 0.6567, 0.1288, 0.6135], ["B", 0.9839, 0.4235, 0.7577], ["O", 0.8751, 0.2968, 0.7747], ["O", 0.4202, 0.0172, 0.6218], ["O", 0.0104, 0.7737, 0.4863], ["O", 0.6903, 0.3657, 0.302], ["B", 0.5224, 0.5242, 0.4626], ["Ta", 0.7974, 0.9292, 0.6734], ["O", 0.9374, 0.6835, 0.6088], ["Ta", 0.386, 0.0184, 0.4894], ["O", 0.5175, 0.1097, 0.5419], ["B", 0.5333, 0.0871, 0.5917], ["O", 0.338, 0.2393, 0.5843], ["O", 0.7484, 0.9522, 0.2809], ["O", 0.63, 0.6737, 0.5565], ["O", 0.3108, 0.6782, 0.4452], ["O", 0.7884, 0.6128, 0.8655], ["O", 0.8587, 0.9243, 0.74], ["B", 0.5952, 0.7736, 0.8241], ["B", 0.7101, 0.5183, 0.4224], ["O", 0.2335, 0.7491, 0.7983], ["O", 0.1779, 0.315, 0.6198], ["O", 0.1134, 0.9595, 0.7763], ["O", 0.4755, 0.712, 0.3841], ["O", 0.0378, 0.76, 0.3355], ["O", 0.9691, 0.5451, 0.4819], ["O", 0.5293, 0.4627, 0.5988], ["O", 0.0345, 0.7567, 0.2447], ["Ta", 0.1536, 0.14, 0.6064], ["B", 0.2396, 0.6864, 0.8378], ["Ta", 0.0299, 0.2798, 0.8249], ["O", 0.5903, 0.1569, 0.6967], ["Ta", 0.9728, 0.9963, 0.7985], ["O", 0.4374, 0.6003, 0.724], ["B", 0.4389, 0.1831, 0.3985], ["B", 0.4499, 0.3297, 0.6116], ["O", 0.8732, 0.8305, 0.6435], ["O", 0.6919, 0.0093, 0.4987], ["O", 0.4921, 0.1706, 0.4421], ["O", 0.5669, 0.1509, 0.2616], ["B", 0.7101, 0.0247, 0.8062], ["O", 0.3514, 0.326, 0.2817], ["O", 0.7373, 0.4489, 0.3863], ["O", 0.9146, 0.2979, 0.8733], ["O", 0.2784, 0.6891, 0.5883], ["Ta", 0.883, 0.9641, 0.3205], ["O", 0.4915, 0.8002, 0.5467], ["Ta", 0.5757, 0.3405, 0.7259], ["O", 0.2341, 0.0277, 0.4988], ["O", 0.8932, 0.815, 0.2926], ["O", 0.0805, 0.1204, 0.541], ["B", 0.7389, 0.2453, 0.7845], ["H", 0.543, 0.6591, 0.2522], ["H", 0.3173, 0.826, 0.198], ["H", 0.9916, 0.7713, 0.2158], ["H", 0.3882, 0.498, 0.2195], ["H", 0.5898, 0.8369, 0.893], ["H", 0.216, 0.4826, 0.871], ["H", 0.7909, 0.5307, 0.861], ["H", 0.9583, 0.3436, 0.9047]]}, "definitions": "The barrier for holes is the channel's valence edge less the insulator's, and that for electrons is the insulator's conduction edge less the channel's. By our own rule, the glass's valence edge passes over one filled level for every 20 anions, which in oxides usually puts it 0.2 to 0.7 eV under the highest, and with nitrogen can put it further. Its conduction edge passes over up to as many empty levels that are spread over fewer than ten atoms.", "run_times": ["r²SCAN and HSE06 on the channel in our DFT code, 2 runs (3 to 12 atoms): 10 to 58 s each on 16 vCPUs (AMD EPYC).", "melt, quench and vibrations of the glass with PET-MAD, 6 runs (116 atoms): 1,143 to 2,749 s each on 4 vCPUs (AMD EPYC, Intel Xeon).", "r²SCAN relaxation of the glass in our DFT code, 6 runs (116 atoms): 215 to 746 s each on 16 vCPUs (AMD EPYC, Intel Xeon).", "levels of the glass in our DFT code, once with HSE06 and twice with dielectric-dependent PBE0, 6 runs (116 atoms): 225 to 488 s each on 16 vCPUs (AMD EPYC, Intel Xeon).", "melt and quench of the film with PET-MAD, 16 runs (145 atoms): 2,550 to 3,404 s each on 4 vCPUs (AMD EPYC).", "relaxation of the sheet on the film with PET-MAD and D3, 16 runs (181 atoms): 403 to 692 s each on 4 vCPUs (AMD EPYC).", "r²SCAN+rVV10 relaxation of the stack in our DFT code, 16 runs (181 atoms): 81 to 337 s each on 16 vCPUs (AMD EPYC, Intel Xeon)."]}